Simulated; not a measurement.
{"formula": "Rb2ZnSbH", "space_group": "P2_1/m", "property": "band gap", "method": {"name": "HSE06, without phonons or spin–orbit coupling, but for the values that name the coupling", "program": "dft", "known_error": "In our tests on 150 semiconductors to which it gave 1 to 4 eV, HSE06 missed the measured gap by 0.3 eV on average, and was up to about 1 eV too narrow in ionic ones."}, "notes": ["HSE06's band edges were sought on its k-mesh, at points where the ground state's bands lie at or near their edges, and where its own levels pointed to a narrower gap. So a place that symmetry doesn't fix is usually taken from those bands, and is only rough.", "The change that spin–orbit coupling makes to the gap is from HSE06 made self-consistent with it.", "Coordinates of k are in the reciprocal axes of the conventional cell."], "values": {"band_gap_eV": 2.24, "gap_type": "indirect, but nearly direct", "valence_top_at": "near k = (0.48, 0.41, −0.05)", "conduction_bottom_at": "near k = (0.2, 0, 0.2)", "least_direct_gap_eV": 2.26, "least_direct_gap_at": "near k = (0.2, 0, 0.2)", "band_gap_with_spin_orbit_eV": 2.22, "gap_type_with_spin_orbit": "direct, or nearly so", "least_direct_gap_with_spin_orbit_eV": 2.22}, "structure": {"cell": {"a": 7.315, "b": 4.475, "c": 10.129, "beta": 108.95}, "sites": [["Rb", "2e", 0.1963, 0.25, 0.4029], ["Rb", "2e", 0.2147, 0.25, 0.9585], ["Zn", "2e", 0.5479, 0.25, 0.7622], ["Sb", "2e", 0.645, 0.25, 0.2846], ["H", "2e", 0.7902, 0.25, 0.8267]], "relaxed_in": "r²SCAN+rVV10", "starting_structure": "a calculated one from the Alexandria database"}, "ground_state": {"method": "r²SCAN+rVV10", "program": "dft", "energy_above_hull_meV_per_atom": 26, "band_gap_eV": 1.86, "band_gap_with_spin_orbit_eV": 1.84, "magnetic_order": "none"}, "run_times": {"this_property": ["HSE06 single point with band energies, 2 runs (10 atoms): 9 s (12 k-points, bands at 2 k-points) and 15 s (36 k-points, bands at 10 k-points) on 16 vCPUs (Intel Xeon).", "HSE06+SOC single point with band energies (10 atoms, 12 k-points, bands at 2 k-points): 70 s on 16 vCPUs (Intel Xeon).", "Together these used 25 vCPU-minutes."]}}